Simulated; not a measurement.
{"formula": "CsTe2O6", "space_group": "R-3m", "property": "lattice thermal conductivity", "of": {"temperature_K": 300}, "method": {"name": "the phonons' Boltzmann equation with three-phonon, four-phonon and isotope scattering, and wave-like tunnelling between branches, on forces from r²SCAN", "program": "The DFT code, phono3py 4.13 and FourPhonon 1.3, with our own scripts for the force constants", "known_error": "In our test of r²SCAN near 300 K on 44 crystals that are bonded in three dimensions, it lay typically 13% above single crystals' measured values and 50% above polycrystals', and one in ten was off by a factor of 2."}, "notes": ["The conductivity is a mean over directions, for the perfect lattice as it is at 0 K, whether or not that survives to this temperature.", "The force constants were fitted to the forces in 78 randomly displaced supercells, with Born charges found by perturbation theory with r²SCAN.", "The strongest bonds set the cubic forces' share, which says little of a loosely held atom.", "The carriers' medians are weighted by the heat that each mode carries, and that of the free path needn't be the product of the other two. These medians follow whichever modes still carry the heat, so more scattering can raise them.", "Branches are counted from the lowest at each wavevector.", "The phonons' mesh has 441 wavevectors, and a listed mode's share of the heat is that of all its equivalent wavevectors together. The modes nearest Γ also stand for the longer waves that the mesh misses, so their shares, and those of the lowest frequencies, depend on the mesh.", "Tunnelling between branches is in the conductivity, and is left out of the shares of the heat and of the medians.", "An element's sites are numbered in the order in which the structure lists them.", "Wavevectors q are in the reciprocal axes of the conventional cell.", "The values leave out spin–orbit coupling."], "values": {"conductivity_W_per_m_K": 2.5, "conductivity_by_axis_W_per_m_K": {"a": 2.6, "b": 2.6, "c": 2.5}, "isotopically_pure_conductivity_W_per_m_K": 2.5, "conductivity_in_100_nm_grains_W_per_m_K": 2.0, "conductivity_by_axis_within_one_100_nm_grain_W_per_m_K": {"a": 2.1, "b": 2.1, "c": 1.9}, "frequency_below_which_heat_is_carried_in_100_nm_grains_cm-1": {"50%": 80, "90%": 326}, "percent_of_heat_by_the_lowest_three_branches_in_100_nm_grains": 26, "lattice_thermal_diffusivity_mm2_per_s": 1.2, "isochoric_heat_capacity_MJ_per_m3_K": 2.08, "heat_carriers": {"median_free_path_nm": 11, "median_speed_km_per_s": 2.5, "median_lifetime_ps": 4.4, "percent_of_heat_capacity_that_carries_half_the_heat": 1.6}, "frequency_below_which_heat_is_carried_cm-1": {"50%": 72, "90%": 276}, "percent_of_heat_by_frequency_cm-1": {"0 to 50": 40, "50 to 100": 29, "100 to 150": 12, "150 to 200": 5, "200 to 250": 3, "250 to 300": 2, "300 to 350": 2, "350 to 400": 1, "400 to 450": 1, "over 450": 5}, "percent_of_heat_by_branch": {"1": 15, "2": 17, "3": 9, "4": 0, "5": 0, "6": 0, "7 to 54": 59}, "modes_that_carry_the_most_heat": [{"branch": 2, "at": "q = (1/7, 0, 0)", "equivalent_wavevectors": 6, "frequency_cm-1": 26, "speed_km_per_s": 2.9, "lifetime_ps": 50, "percent_of_heat": 7.2}, {"branch": 3, "at": "q = (1/7, 0, 0)", "equivalent_wavevectors": 6, "frequency_cm-1": 42, "speed_km_per_s": 3.7, "lifetime_ps": 19, "percent_of_heat": 4.6}, {"branch": 1, "at": "q = (1/7, 0, 0)", "equivalent_wavevectors": 6, "frequency_cm-1": 24, "speed_km_per_s": 2.9, "lifetime_ps": 27, "percent_of_heat": 4.0}, {"branch": 1, "at": "q = (1/7, 0, 1/3)", "equivalent_wavevectors": 6, "frequency_cm-1": 30, "speed_km_per_s": 2.5, "lifetime_ps": 33, "percent_of_heat": 3.0}, {"branch": 2, "at": "q = (1/7, 0, 1/3)", "equivalent_wavevectors": 6, "frequency_cm-1": 31, "speed_km_per_s": 2.6, "lifetime_ps": 29, "percent_of_heat": 2.8}, {"branch": 3, "at": "q = (0, 0, 1/3)", "equivalent_wavevectors": 2, "frequency_cm-1": 33, "speed_km_per_s": 4.6, "lifetime_ps": 25, "percent_of_heat": 2.7}, {"branch": 1, "at": "q = (0, 0, 1/3)", "equivalent_wavevectors": 2, "frequency_cm-1": 20, "speed_km_per_s": 3.0, "lifetime_ps": 49, "percent_of_heat": 2.2}, {"branch": 2, "at": "q = (0, 0, 1/3)", "equivalent_wavevectors": 2, "frequency_cm-1": 20, "speed_km_per_s": 3.0, "lifetime_ps": 49, "percent_of_heat": 2.2}], "heat_capacity_weighted_anharmonic_linewidth_percent_of_frequency": 2.5, "cubic_forces_at_classical_thermal_displacements_percent_of_harmonic": 15, "four_phonon_percent_of_heat_carrying_phonons_scattering": 14, "tunnelling_percent_of_conductivity": 15}, "structure": {"cell": {"a": 7.317, "c": 18.374}, "sites": [["Cs", "6c", 0, 0, 0.3772], ["Te", "3a", 0, 0, 0], ["Te", "9d", 0.5, 0, 0.5], ["O", "18h", 0.1299, 0.8701, 0.1851], ["O", "18h", 0.1363, 0.8637, 0.9348]], "relaxed_in": "r²SCAN", "starting_structure": "a measured one from the Crystallography Open Database"}, "ground_state": {"method": "r²SCAN", "program": "dft", "energy_above_hull_meV_per_atom": 0, "magnetic_order": "none"}, "notes_on_the_results": {"notes": ["The conductivity would be 17% higher without four-phonon scattering, and 1% lower in the relaxation-time approximation.", "Our own correction for the longest sound waves, which phono3py's mesh samples poorly, gives 11% of the conductivity.", "The grains' walls are taken to scatter every phonon. The conductivity in grains includes 0.38 W/(m K) of tunnelling, which was calculated again with the walls' scattering added to the modes' widths. The values by axis within one grain include tunnelling.", "Tunnelling isn't calculated again for the mean values without four-phonon scattering and with one isotope of each element, but is held at 0.38 W/(m K).", "By the fitted force constants, the lowest optical mode at Γ is 57 cm⁻¹, moving the atoms mostly perpendicular to c, with 100% of its kinetic energy on Cs; and the lowest mode of the waves that double the cell, at q = (0, 1/2, 1), is 38 cm⁻¹, with 44% of its kinetic energy on Cs, 30% on Te (17% on Te2 and 13% on Te1) and 26% on O (13% on O2 and 13% on O1). Under 40 cm⁻¹ the fit can be off by tens of cm⁻¹, and can hide a weak instability. A mode can be low because its atoms are heavy, so these shares needn't show which atom is held most loosely.", "A separate calculation of its harmonic spectrum, by frozen waves, found no imaginary mode at its own wavevectors.", "The remaining notes are on the crystal's structure and ground state.", "At its size, the gap in r²SCAN is typically 20 to 40% too narrow, by our tests, and can be under half the real one."]}, "run_times": {"this_property": ["Drawing of randomly displaced supercells: 2 s on 4 vCPUs (AMD EPYC).", "r²SCAN single point, 82 runs: from 7 s (54 atoms, 9 k-points) to 35 s (90 atoms, 9 k-points) on 16 vCPUs, summing to 25 min.", "r²SCAN DFPT permittivity and Born charges with their ground state (18 atoms, 108 k-points, further k-points of its own for the field's response): 42 s on 16 vCPUs (AMD EPYC).", "phono3py and FourPhonon, phonon Boltzmann transport with three-phonon scattering and randomly sampled four-phonon processes, after a fit of force constants to given forces (18 atoms, 441 three-phonon q-points): 4.8 min on 16 vCPUs (AMD EPYC).", "Together these used 8.1 vCPU-hours."]}}